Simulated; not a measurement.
{"formula": "NaRuH2Cl8", "space_group": "C2/m", "property": "altermagnetism and spin splitting", "method": {"name": "r²SCAN+rVV10", "program": "dft", "known_error": "Its classing of a given order agreed with a second analysis for all 137 antiferromagnets in our tests, so it is as sure as the calculated order and structure."}, "notes": ["In the calculated order, spins are opposed in all of the Ru–Ru pairs at 6.05 Å and in none at 7.25 Å. The real crystal's pattern can be another.", "The remaining notes are on the crystal's structure and ground state.", "Without a U, the gap in r²SCAN+rVV10 of a compound with moments on an open d shell can be several times too narrow.", "r²SCAN+rVV10 can choose the wrong magnetic order, or give one to a crystal that really has none."], "caution": "The crystal's structure or ground state is in some doubt; see the notes after the results.", "values": {"is_altermagnet": false, "largest_spin_moment_within_a_sphere_μB": 1.77}, "structure": {"cell": {"a": 9.691, "b": 7.251, "c": 7.642, "beta": 92.69}, "sites": [["Na", "2a", 0, 0, 0], ["Ru", "2c", 0, 0, 0.5], ["H", "4i", 0.2808, 0, 0.8076], ["Cl", "4i", 0.2371, 0, 0.5076], ["Cl", "4i", 0.2905, 0, 0.9783], ["Cl", "8j", 0.0041, 0.2277, 0.7118]], "relaxed_in": "r²SCAN+rVV10", "starting_structure": "a calculated one from the Alexandria database"}, "ground_state": {"method": "r²SCAN+rVV10", "program": "dft", "energy_above_hull_meV_per_atom": 7, "magnetic_order": "antiferromagnetic"}, "notes_on_the_results": {"notes": ["It isn't an altermagnet, since a translation takes one spin's atoms to the other's, which makes the two spins' bands the same at every k-point. None of the orders that were searched is one.", "The remaining notes are on the crystal's structure and ground state.", "The crystal's relaxation began in space group P-1 with 12 atoms in the primitive cell, and ended within 0.03 Å of the higher symmetry of space group C2/m.", "The ground state leaves out spin–orbit coupling, which is strong on Ru, and can change or remove the moments, and with them the order and any gap."]}}